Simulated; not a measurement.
{"formula": "TaGe2", "space_group": "P6_222", "property": "Bader charges", "method": {"name": "r²SCAN, with Bader's analysis of the density", "program": "our DFT code", "known_error": "In our tests on over 100 crystals, our DFT code's and VASP's mean charges of an element differed by 0.01 e in the median, and by about 0.3 e at most, in perchlorates, where our DFT code's match a calculation with all the electrons."}, "notes": ["A Bader charge is not an oxidation state: in a salt it's usually smaller, and in an alloy it also counts how the atoms share the space.", "Our own script averages the atoms' charges, and gives any maximum of the density on a bond between two like atoms of a non-metal or metalloid to those atoms.", "Electrons between the atoms, as in an electride, count as an atom's unless the density has a maximum there.", "The values leave out spin–orbit coupling."], "values": {"mean_charges_e": {"Ta": 1.04, "Ge": -0.52}, "mean_basin_volumes_Å3": {"Ta": 14.8, "Ge": 16.7}}, "structure": {"cell": {"a": 4.973, "c": 6.737}, "sites": [["Ta", "3c", 0.5, 0, 0], ["Ge", "6i", 0.1634, 0.3268, 0]], "relaxed_in": "r²SCAN", "starting_structure": "a measured one from the Crystallography Open Database"}, "ground_state": {"method": "r²SCAN", "program": "our DFT code", "energy_above_hull_meV_per_atom": 26, "magnetic_order": "none"}, "run_times": {"this_property": ["Our DFT code, r²SCAN single point with Bader charges (9 atoms, 800 k-points): 26 s on 4 vCPUs (AMD EPYC)."]}}